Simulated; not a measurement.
{"formula": "YbRh2Si2", "space_group": "I4/mmm", "property": "surface energy and work function", "of": {"face": "(0 0 1)", "terminations": ["Yb, with Si at 1.23 Å beneath it as cut", "Si, with 2 Rh at 1.25 Å beneath it as cut"]}, "method": {"name": "r²SCAN on a slab", "program": "dft", "known_error": "In our r²SCAN tests on four faces of Fe and Ni, work functions were 0.25 to 1.0 eV too low, and Fe's mean surface energy matched measurement; other magnets' are untested."}, "notes": ["The slab was started in the crystal's magnetic order, and no other was tried at the face.", "Its f electrons can settle in other orbitals than the crystal's, which isn't checked directly. In our tests that moved a metal's surface energy by about 0.1 J/m², and made an oxide's far too high.", "The surface stress is rough: in our test on one face of a metal, it went from 0.8 to 1.9 N/m with the mesh and the thickness.", "The cut breaks 24.5 Yb–Rh (3.20 Å), 24.5 Yb–Si (3.11 Å) and 6.1 Si–Si (2.47 Å) bonds per nm², for the two new faces together.", "The slab's two sides differ, so its energy and stress are their means, and any pair of numbers is in the order of the terminations.", "The slab is bare and stoichiometric. A learned potential (PET-OMat) chose its cut and starting positions, from which r²SCAN relaxed it, with its middle held. A reconstruction may have been missed, and no other thickness was tried.", "The values leave out spin–orbit coupling.", "The remaining notes are on the crystal's structure and ground state.", "r²SCAN binds trivalent Yb too weakly, by about 0.6 eV for each Yb atom beyond its usual error, and divalent YbCl₂ by 0.4, in our tests against measurement. It also puts Yb's filled 4f levels too high, which narrows the gap of a compound of divalent Yb or closes it."], "caution": "The crystal's structure or ground state is in some doubt; see the notes after the results.", "structure": {"cell": {"a": 4.042, "c": 9.938}, "sites": [["Yb", "2a", 0, 0, 0], ["Rh", "4d", 0, 0.5, 0.25], ["Si", "4e", 0, 0, 0.376]], "relaxed_in": "r²SCAN", "starting_structure": "a calculated one from the Materials Project", "slab": {"atoms": 15, "thickness_A": 14.9, "surface_cell": {"a": 4.04, "b": 4.04, "gamma": 90.0}}}, "values": {"mean_surface_energy_J_per_m2": 1.56, "work_function_eV": [2.83, 4.72], "mean_tensile_surface_stress_averaged_over_directions_N_per_m": 0.1, "outer_atoms_move_out_from_slab_middle_A": [{"Yb": -0.18}, {"Si": -0.14}]}, "ground_state": {"method": "r²SCAN", "program": "dft", "energy_above_hull_meV_per_atom": 0, "magnetic_order": "ferromagnetic", "kind_of_order_is_decided_in_this_method": false}, "notes_on_the_results": {"notes": ["Another cut of this face gives 1.64 J/m².", "The remaining notes are on the crystal's structure and ground state.", "The magnetic order is undecided, since the lowest states are too close to rank with confidence. DFT often gives a metal weak moments that the real one lacks, so this one's may not be real.", "Spin–orbit coupling takes the ground state's density of states at the Fermi level from 0.69 to 1.10 per eV per atom. So large a change may come from a sharp peak, and is then unreliable.", "Spin–orbit coupling takes the ground state's largest spin moment from 0.27 to 0.13 μB."]}, "run_times": {"this_property": ["The learned potential PET-OMat, first guess at the structure, which DFT may not use (5 atoms): 9 s on 4 vCPUs (Intel Xeon).", "The learned potential PET-OMat, screening and relaxations of candidate slabs, 3 runs (at most 96 atoms): from 29 s (1 face) to 96 s (13 faces) on 16 vCPUs, summing to 2.8 min.", "r²SCAN relaxation in a fixed cell, 5 runs (spin-polarised, cell with vacuum): from 31 s (15 atoms, 81 k-points, 5 steps) to 2.9 min (30 atoms, 35 k-points, 5 steps) on 16 vCPUs (AMD EPYC), summing to 6.7 min.", "r²SCAN single point, 9 runs (spin-polarised): from 14 s (5 atoms, 14×14×14 k-mesh) to 3.0 min (30 atoms, 70 k-points, cell with vacuum) on 16 vCPUs (AMD EPYC), summing to 12 min.", "r²SCAN single point (5 atoms, 2,548 k-points, spin-polarised): 2.4 min on 4 vCPUs (AMD EPYC).", "Together these used 5.8 vCPU-hours.", "These runs were for 5 cuts of its faces together."]}}